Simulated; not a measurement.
{"formula": "CuIrSiS4", "space_group": "Imma", "property": "Seebeck coefficient against doping and temperature", "of": {"carriers": "holes"}, "method": {"name": "Boltzmann equation at a constant relaxation time, on r²SCAN's bands with spin–orbit coupling", "program": "The DFT code and BoltzTraP2 26.3.1", "known_error": "In our only tests with gaps over 1 eV in r²SCAN, on three oxides and TiCoSb, whose gaps reach 2.2 eV, it fell short of all 14 measured coefficients, typically by a third."}, "notes": ["BoltzTraP2 interpolated the bands from 271 k-points that symmetry leaves distinct, and misses further points near the edges by about 2 meV.", "Each mass is that of one parabolic band with as many holes and the same conductivity or Seebeck coefficient.", "The values without an axis are for grains of all orientations side by side.", "While one sign of carrier conducts, the coefficient depends on how the relaxation time changes with energy, and not on its length. The second set of values has scattering in proportion to the density of states, which in doped crystals missed measurements by more, nearly always falling short, and sometimes had the wrong sign.", "Doping only moves the Fermi level in the static crystal's bands, which is crude at 10²¹ per cm³. Phonon drag and polarons are left out, and whether the crystal can be so doped or so heated isn't calculated.", "The remaining notes are on the crystal's structure and ground state.", "r²SCAN puts Cu's and Ag's filled d levels too high, so such a compound's gap is typically 0.6 to 1.1 eV too narrow, and can close."], "caution": "Some of these results are doubtful; see the notes after them.", "values": {"net_doping_per_cm3": [1e+18, 1e+19, 1e+20, 1e+21], "seebeck_coefficient_microvolt_per_K": {"300 K": [706, 508, 311, 127], "600 K": [778, 579, 381, 187], "900 K": [800, 613, 414, 217]}, "seebeck_coefficient_with_scattering_by_density_of_states_microvolt_per_K": {"300 K": [651, 453, 261, 98], "600 K": [742, 544, 346, 158], "900 K": [546, 585, 390, 195]}, "seebeck_coefficient_by_axis_microvolt_per_K": {"a": {"300 K": [700, 501, 305, 121], "600 K": [771, 573, 375, 181], "900 K": [788, 607, 409, 211]}, "b": {"300 K": [708, 510, 314, 130], "600 K": [777, 578, 380, 185], "900 K": [801, 609, 411, 212]}, "c": {"300 K": [706, 508, 311, 129], "600 K": [788, 590, 392, 200], "900 K": [807, 629, 431, 235]}}, "conductivity_over_relaxation_time_1e18_per_ohm_m_s": {"300 K": [0.02, 0.2, 2.0, 17], "600 K": [0.016, 0.16, 1.5, 14], "900 K": [0.013, 0.13, 1.3, 12]}, "conductivity_over_relaxation_time_by_axis_1e18_per_ohm_m_s": {"a": {"300 K": [0.014, 0.14, 1.4, 12], "600 K": [0.01, 0.1, 1.0, 9.3], "900 K": [0.0082, 0.081, 0.81, 7.5]}, "b": {"300 K": [0.036, 0.36, 3.5, 31], "600 K": [0.028, 0.28, 2.7, 25], "900 K": [0.022, 0.22, 2.2, 20]}, "c": {"300 K": [0.011, 0.11, 1.1, 9.5], "600 K": [0.0088, 0.088, 0.88, 8.2], "900 K": [0.0077, 0.076, 0.76, 7.3]}}, "undoped_seebeck_coefficient_microvolt_per_K": {"900 K": -468}, "undoped_seebeck_coefficient_with_scattering_by_density_of_states_microvolt_per_K": {"900 K": -755}, "undoped_seebeck_coefficient_by_axis_microvolt_per_K": {"a": {"900 K": -588}, "b": {"900 K": -215}, "c": {"900 K": -629}}, "undoped_conductivity_over_relaxation_time_1e18_per_ohm_m_s": {"900 K": 0.0024}, "undoped_conductivity_over_relaxation_time_by_axis_1e18_per_ohm_m_s": {"a": {"900 K": 0.0022}, "b": {"900 K": 0.0026}, "c": {"900 K": 0.0024}}, "undoped_carriers_of_each_sign_per_cm3": {"900 K": 4e+16}, "fermi_level_below_the_valence_band_top_eV": {"300 K": [-0.15, -0.09, -0.03, 0.05], "600 K": [-0.36, -0.24, -0.12, 0.01], "900 K": [-0.59, -0.41, -0.23, -0.04]}, "conductivity_mass_in_electron_masses": {"300 K": [1.4, 1.4, 1.4, 1.6], "600 K": [1.8, 1.8, 1.8, 2.0], "900 K": [2.2, 2.2, 2.2, 2.4]}, "seebeck_mass_in_electron_masses": {"300 K": [5.2, 5.2, 5.2, 4.9], "600 K": [4.5, 4.5, 4.5, 4.3], "900 K": [3.9, 3.9, 3.9, 3.7]}, "highest_power_factor_over_relaxation_time_1e10_W_per_m_K2_s": {"300 K": 30, "600 K": 50, "900 K": 55}, "doping_at_that_power_factor_per_cm3": {"300 K": 6e+20, "600 K": 1e+21, "900 K": 1e+21}, "seebeck_coefficient_at_that_power_factor_microvolt_per_K": {"300 K": 170, "600 K": 187, "900 K": 217}, "gap_of_these_bands_eV": 1.4}, "structure": {"cell": {"a": 6.84, "b": 7.052, "c": 9.648}, "sites": [["Cu", "4e", 0, 0.25, 0.6207], ["Si", "4c", 0.25, 0.25, 0.25], ["Ir", "4a", 0, 0, 0], ["S", "8h", 0, -0.02, 0.7559], ["S", "8i", 0.2284, 0.25, 0.0139]], "relaxed_in": "r²SCAN", "starting_structure": "a guess, made by putting other elements into a known structure and scaling its cell"}, "ground_state": {"method": "r²SCAN", "program": "dft", "energy_above_hull_meV_per_atom": 0, "magnetic_order": "none"}, "notes_on_the_results": {"notes": ["The undoped crystal's own electrons and holes change the coefficient by 10 μV/K or more up to 10¹⁸ per cm³ at 900 K, and the second set's often at heavier doping and lower temperature too. Those values hang on the gap, and on giving electrons and holes the same relaxation time. r²SCAN usually makes a gap too narrow. HSE06 gives these bands a gap of 2.05 eV.", "The bands have a gap of 1.40 eV, against a gap of 1.40 eV without spin–orbit coupling.", "Within 0.3 eV of their top, the valence bands have maxima at a point near k = (0.37, 0.4, 0) (4 valleys), at a point near k = (0, 0, 0.33) (2 valleys), at Γ (one valley, 0.01 eV lower), at the zone-boundary point k = (0.5, 0.5, 0.5) (2 valleys, 0.06 eV lower) and further off at other points. Here k is in the reciprocal axes of the conventional cell. Valleys with a barrier of under 15 meV between them count as one.", "The undoped values hang on the gap, and the coefficient above all on the assumption that electrons and holes have the same relaxation time. At 900 K they hold only for a perfect crystal, since a real one's defects can outnumber so few carriers. At 900 K the coefficient can be tens of μV/K off, since the sums count no state over 18 kT from the Fermi level. At 300 and 600 K the gap is too wide for the sums to give them.", "The highest power factor is sought among the dopings of 10¹⁷ to 10²¹ per cm³ that give the coefficient the carriers' own sign, and leave the Fermi level within 0.5 eV of the gap. At 600 and 900 K it is still rising at one of those limits."]}, "run_times": {"this_property": ["r²SCAN+SOC single point with band energies, 3 runs (14 atoms, 48 k-points): from 18 s (bands at 38 k-points) to 49 s (bands at 143 k-points) on 16 vCPUs (Intel Xeon), summing to 1.9 min.", "BoltzTraP2, band interpolation and Boltzmann transport (14 atoms, 12 bands, 271 irreducible k-points): 6 s on 4 vCPUs (Intel Xeon).", "BoltzTraP2, band interpolation and search for valleys (14 atoms, 12 bands, 271 irreducible k-points): 3 s on 4 vCPUs (Intel Xeon).", "Together these used 31 vCPU-minutes."]}}